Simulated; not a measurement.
{"formula": "TlCuF5", "space_group": "C2/c", "property": "refractive index and optical absorption", "method": {"name": "r²SCAN by independent particles, moved to HSE06's gap, without excitons, local fields, phonons or spin–orbit coupling", "program": "dft", "known_error": "We have no test on magnets, and in our tests on 54 other crystals with direct gaps over 1.2 eV, it missed the refractive index measured below the gap by 3% on average."}, "notes": ["The onsets share the error of HSE06's gap. In our tests on 44 magnetic insulators of 3d metals, HSE06 missed the measured gap, mostly an edge of absorption, by 0.7 eV on average, and was usually too wide.", "The remaining notes are on the crystal's structure and ground state.", "r²SCAN can choose the wrong magnetic order, or give one to a crystal that really has none."], "caution": "Some of these results are doubtful; see the notes after them.", "values": {"refractive_index_at_long_wavelengths": 1.7, "electronic_permittivity": 2.91, "refractive_index_at_589_nm": 1.77, "refractive_index_at_589_nm_by_polarisation": {"at 6° from b": 1.63, "at 6° from c": 1.67, "perpendicular to the bc plane": 1.97}, "birefringence_at_long_wavelengths": 0.273, "birefringence_at_589_nm": 0.346, "abbe_number": 13, "onset_of_direct_absorption_at_1_per_μm_eV": 3.25, "onset_above_band_gap_eV": 0.0, "onset_of_direct_absorption_at_10_per_μm_eV": 3.31, "direct_absorption_at_589_nm_per_μm": 0, "efficiency_of_an_ideal_solar_cell_0.5_μm_thick_by_direct_absorption_percent": 2.5}, "structure": {"cell": {"a": 9.129, "b": 6.419, "c": 7.551, "beta": 114.13}, "sites": [["Tl", "4e", 0, 0.4464, 0.25], ["Cu", "4a", 0, 0, 0], ["F", "4e", 0, 0.0712, 0.25], ["F", "8f", 0.0155, 0.2924, 0.9712], ["F", "8f", 0.2566, 0.044, 0.6328]], "relaxed_in": "r²SCAN", "starting_structure": "a calculated one from the Alexandria database"}, "ground_state": {"method": "r²SCAN", "program": "dft", "energy_above_hull_meV_per_atom": 35, "magnetic_order": "antiferromagnetic"}, "notes_on_the_results": {"notes": ["Every transition is moved up by 2.04 eV, which makes the least direct gap 3.25 eV, as in HSE06. That is also its band gap.", "The transition across r²SCAN's least direct gap is weak: its Kane energy 2|p|²/m is 0.01 eV, as a mean over polarisations. No transition at that point up to 3.0 eV higher has a mean Kane energy of 1 eV. But absorption is strong just above that gap, so the transition across the least direct gap doesn't describe the edge.", "The polarisations' onsets lie close together: their spread, from where one reaches 1 per μm to where all do, is 0.04 eV.", "Up to 10 eV, the mean ε₂, smoothed by 0.1 eV, has 6 peaks, of which the lowest in energy and the most prominent are 1.2 at 3.4 eV, 1.8 at 4.3 eV, 3.0 at 4.8 eV and 1.7 at 7.5 eV.", "The shift exceeds the gap that it corrects, so the strength of the absorption near the edge is uncertain. Where that absorption is strong, the index is uncertain too, even at long wavelengths. In a magnet one shift for all transitions is crude, and those within an ion's own shell, which colour many such crystals, are missing. If p, d or f levels of Tl form a band edge, spin–orbit coupling mixes them, which can brighten a weak or forbidden transition, though not one that parity forbids.", "The remaining notes are on the crystal's structure and ground state.", "Without a U, the gap in r²SCAN of a compound with moments on an open d shell can be several times too narrow."]}, "run_times": {"this_property": ["HSE06 single point with band energies (28 atoms, 24 k-points, bands at 10 k-points, spin-polarised): 2.1 min on 16 vCPUs (Intel Xeon).", "r²SCAN single point with independent-particle optics (28 atoms, 120 k-points, 220 bands, k·p interpolation between the k-points, spin-polarised): 2.4 min on 16 vCPUs (Intel Xeon).", "r²SCAN single point with independent-particle optics (28 atoms, 120 k-points, 1 k-point for the optics, 37 empty bands, spin-polarised): 3.1 min on 16 vCPUs (Intel Xeon).", "Together these used 2.0 vCPU-hours."]}}